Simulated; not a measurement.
{"conductor": "CoSi2 (fluorite)", "boundary": "Σ5 (310)[001] symmetric tilt boundary", "disorientation_deg": 36.9, "guest": "P in place of Co", "series": ["The resistance that guests add to the Σ5 (310)[001] symmetric tilt boundary of CoSi2 (fluorite)", "The resistance that P adds to conductors' grain boundaries"], "method": "Landauer transmission at zero bias between two semi-infinite perfect crystals, from plane-wave PAW DFT in our DFT code, in r²SCAN, PBEsol and LAK (the meta-GGA of Lebeda, Aschebrock and Kümmel), all on one structure. The junction's potential comes from a slab of 351 atoms, with about 15 Å or more of each crystal, k-points that span 38 Å or more, a Gaussian smearing of 0.1 eV and no search for lower electronic states. Each crystal's potential comes from a bulk run of its own. The plane waves fade out smoothly around 510 eV in r²SCAN, 390 eV in PBEsol and 570 eV in LAK. The conductance per area, G, is averaged over the electrons' energies at 300 K, with the atoms at rest, and is summed over 364 inequivalent k-points in r²SCAN, which the program refined. With G₁ and G₂ the perfect crystals' ballistic conductances, the specific resistance is 1/G − (1/G₁ + 1/G₂)/2, a formula that takes the arriving electrons' directions to be randomised. 1 fΩ m² is 10⁻¹⁵ Ω m². Those sizes and methods are of the cell with 1.12 guests per nm². The clean boundary has the same cutoffs, in its own repeat.", "structure_found_by": "The clean boundary is flat, ordered and at 0 K. 6,984 trials on interatomic potentials, ranked by the learned potential PET-MAD, proposed its forms, at the crystal's own composition. r²SCAN relaxed the best in a periodic bicrystal, whose boundaries are about 12 Å apart, and this is the lowest that ended soundly, or the simplest that ties with it. It was then set between two perfect crystals at r²SCAN's lattice, which were held at the offset of that bicrystal's grains, and r²SCAN relaxed the 19 Å between them again, in a slab with about 7 Å or more of each. At 1.12 guests per nm², a learned potential proposed the guest's sites, r²SCAN relaxed 7 of them, and the lowest sound one was taken. Every cell was relaxed as a bicrystal with guests at one of its two boundaries, whose grains could part and slide, and then between perfect crystals as the clean one was. The guests are an ordered array, and not a random one. The dilute guest had no moment over 0.1 μB, so no cell has spin.", "tests": "On 15 ordered grain boundaries in 11 conductors, 25 Å of each crystal in the slab changed the resistance by at most 0.5%. Relaxing a region about 10 Å thicker around each of those boundaries changed its resistance by at most 2%. As a second code, SIESTA with TBtrans repeated 200 of our smaller ordered boundaries in PBEsol, on the same structures and by the same formula. Of those, 95 had a guest, and 183 were drawn at random. It gave no result on 2 more. Our DFT code's whole resistance differed from SIESTA's by a median 1.3%, and by at most 20%. In seven null tests, in which the guest was the host's own atom in a shaken supercell, the resistance came within 1.5% of the clean boundary's, and our margin for a real change is twice that. Without the refined run, what the guests add in the main method moved by a median 0.2% of the clean boundary's resistance, and by at most 3%, in 51 cells of 19 cases. A null test at copper's coherent twin was then 3.6% off, so without that run the margin is 7% at a boundary that reflects under a tenth.", "lab_check": "We found no usable measurement of what a known amount of an impurity adds to a boundary's resistance. On elemental metals' clean boundaries this method missed its lab check, as in earlier studies, since real polycrystals resisted up to several times as much.", "doubts": ["Some of these results are doubtful; see the notes after them."], "the_dilute_site": {"about": "In r²SCAN, PBEsol and RPBE, on r²SCAN's structures, scaled to each method's lattice, at a fixed length and at 0 K. A negative energy favours the boundary over the guest's lowest such site in the bulk. In 20 tests, twice the area moved such an energy by about 0.04 eV on average (3 to 6% of the mean size), and by 0.2 eV at most. The lab check above isn't of these energies.", "sort": "in place of Co", "distance_from_the_boundary's_plane_A": 0.29}, "by_coverage": [{"guests_per_nm2": 1.12, "guests'_spacing_along_their_rows_and_between_those_A": [8.4, 10.6], "doubts": ["Some of these results are doubtful; see the notes after them."], "results": {"r²SCAN": {"specific_resistance_fOhm_m2": 2.68, "conductance_per_fOhm_m2": 0.2539, "perfect_crystal's_ballistic_conductance_per_fOhm_m2": 0.795, "percent_of_channels_reflected": 68.1, "program's_estimate_of_the_k_sum's_error_in_the_conductance_percent": 0.8}, "PBEsol": {"specific_resistance_fOhm_m2": 2.52, "conductance_per_fOhm_m2": 0.2665, "perfect_crystal's_ballistic_conductance_per_fOhm_m2": 0.809, "percent_of_channels_reflected": 67.0, "program's_estimate_of_the_k_sum's_error_in_the_conductance_percent": 0.8}, "LAK": {"specific_resistance_fOhm_m2": 2.83, "conductance_per_fOhm_m2": 0.2441, "perfect_crystal's_ballistic_conductance_per_fOhm_m2": 0.787, "percent_of_channels_reflected": 69.0, "program's_estimate_of_the_k_sum's_error_in_the_conductance_percent": 0.9}}, "clean_boundary's_specific_resistance_fOhm_m2": {"r²SCAN": 2.35, "PBEsol": 2.23, "LAK": 2.47}, "added_resistance_fOhm_m2": {"r²SCAN": 0.33, "PBEsol": 0.29, "LAK": 0.35}, "added_as_percent_of_the_clean": {"r²SCAN": 14, "PBEsol": 13, "LAK": 14}, "agreement": "All 3 methods with a value have it raise the resistance, by 13% to 14%.", "in_r²SCAN": {"guest's_neighbours_within_1.25_times_its_shortest_bonds_A": {"Co": [2.25, 2.32, 2.43], "Si": [2.38, 2.44, 2.5, 2.7, 2.72, 2.85]}, "widening_over_the_clean_boundary_A": 0.02, "grains'_slide_from_the_start_A": 0.09, "largest_change_in_a_distance_under_3.5_A_from_the_start_A": 0.03, "guest's_Bader_charge_e": -0.74}, "notes_on_the_results": {"doubts": ["In r²SCAN and PBEsol and LAK this cell or the clean one lacks the second, refined self-consistent run, so their difference is less sure."]}}], "the_boundary": {"about": "In r²SCAN, for the clean boundary in the periodic bicrystal. A bond joins unlike atoms within 2.88 Å. An atom is disturbed if its neighbours lie, as a root mean square, over a tenth of the shortest bond from their places in either grain.", "lattice_constants_A": [5.316, 5.316, 5.316], "energy_J_m2": 1.29, "excess_volume_A3_per_A2": 0.22, "repeat's_area_A2": 89.4, "the_boundary's_plane_is": "no mirror or glide plane", "disturbed_atoms_per_nm2": 56.0, "net_bonds_missing_per_nm2": 7.8, "shortest_distances_A": {"bicrystal": {"Co–Co": 2.49, "Co–Si": 2.18, "Si–Si": 2.38}, "bulk": {"Co–Co": 3.76, "Co–Si": 2.3, "Si–Si": 2.66}}}, "structure_at_1.12_guests_per_nm2": {"guest's_place_among_the_atoms_between_counted_from_0": 61, "repeat_in_the_plane_A": [[10.6311, 0.0, 0.0], [0.0, 8.4046, 0.0]], "lower_crystal": {"fills_the_heights_below_A": 3.243, "vectors_A": [[-5.3155, 0.0, 0.0], [0.0, -8.4046, 0.0], [2.6578, -2.5214, 0.8405]], "atoms_A": [["Co", -0.011, 6.865, 1.141], ["Si", 1.318, 6.024, 2.822], ["Si", 3.975, 4.344, 6.184]]}, "atoms_between_A": [["Si", 6.634, 3.501, 3.666], ["Si", 1.323, 3.5, 3.67], ["Si", 3.974, 3.5, 3.668], ["Si", 9.286, 3.499, 3.669], ["Co", 7.959, 7.707, 3.659], ["Co", 2.649, 7.707, 3.659], ["Si", 9.285, 0.985, 4.499], ["Si", 3.98, 0.979, 4.506], ["Si", 6.628, 0.979, 4.505], ["Si", 1.326, 0.986, 4.498], ["Co", -0.012, 5.182, 4.505], ["Co", 5.304, 5.183, 4.498], ["Si", 1.317, 6.869, 5.339], ["Si", 6.627, 6.868, 5.342], ["Si", 9.291, 6.87, 5.34], ["Si", 3.982, 6.868, 5.341], ["Co", 2.657, 2.659, 5.36], ["Co", 7.951, 2.659, 5.358], ["Si", 3.978, 4.353, 6.183], ["Si", 9.274, 4.351, 6.17], ["Si", 1.334, 4.352, 6.171], ["Si", 6.627, 4.351, 6.179], ["Co", 5.303, 0.148, 6.209], ["Co", -0.006, 0.155, 6.178], ["Si", 9.276, 1.815, 7.035], ["Co", 2.653, 6.044, 7.027], ["Si", 1.338, 1.815, 7.046], ["Si", 6.63, 1.83, 7.049], ["Co", 7.954, 6.037, 7.031], ["Si", 3.976, 1.832, 7.058], ["Co", 10.618, 3.51, 7.832], ["Si", 9.291, 7.726, 7.847], ["Si", 1.323, 7.733, 7.859], ["Si", 3.994, 7.696, 7.881], ["Si", 6.611, 7.692, 7.878], ["Co", 5.302, 3.542, 7.89], ["Si", 1.296, 5.211, 8.665], ["Si", 9.303, 5.201, 8.674], ["Si", 3.934, 5.186, 8.711], ["Si", 6.669, 5.182, 8.711], ["Co", 7.953, 0.95, 8.754], ["Co", 2.667, 0.961, 8.777], ["Si", 9.306, 2.657, 9.493], ["Si", 1.3, 2.659, 9.504], ["Si", 6.65, 2.685, 9.503], ["Co", 10.614, 6.946, 9.541], ["Si", 3.968, 2.709, 9.545], ["Co", 5.305, 6.854, 9.665], ["Si", 6.632, 0.17, 10.396], ["Si", 4.0, 0.165, 10.393], ["Co", 2.531, 4.329, 10.422], ["Co", 8.065, 4.309, 10.44], ["Si", 9.313, 0.202, 10.488], ["Si", 1.292, 0.205, 10.498], ["Si", 9.249, 6.148, 11.12], ["Si", 1.341, 6.145, 11.126], ["Si", 6.702, 6.037, 11.166], ["Si", 3.885, 6.04, 11.178], ["Co", 10.608, 1.971, 11.274], ["Co", 5.343, 2.056, 11.346], ["Co", 10.589, 4.529, 11.965], ["P", 6.667, 3.796, 12.124], ["Si", 3.948, 3.712, 12.155], ["Si", 1.699, 2.991, 12.389], ["Si", 8.858, 2.925, 12.418], ["Si", 3.473, 1.197, 12.481], ["Co", 2.617, 7.478, 12.502], ["Si", 7.144, 1.168, 12.508], ["Co", 7.953, 7.43, 12.52], ["Si", -0.008, 1.266, 13.362], ["Si", 1.281, 5.586, 13.558], ["Si", 9.298, 5.593, 13.557], ["Si", 3.9, 5.786, 13.589], ["Si", 6.687, 5.81, 13.61], ["Co", 5.283, 1.526, 13.761], ["Co", 7.831, 3.955, 14.253], ["Co", 2.736, 3.945, 14.275], ["Si", 9.209, 8.021, 14.41], ["Si", 1.372, 8.017, 14.42], ["Si", 3.959, 8.211, 14.456], ["Si", 6.605, 8.216, 14.47], ["Co", 5.286, 6.482, 15.176], ["Si", 9.219, 2.288, 15.186], ["Si", 1.356, 2.287, 15.202], ["Co", 10.604, 6.401, 15.228], ["Si", 6.653, 2.265, 15.379], ["Si", 3.924, 2.264, 15.383], ["Si", 9.214, 4.749, 16.034], ["Si", 1.352, 4.749, 16.045], ["Si", 6.593, 4.781, 16.089], ["Si", 3.978, 4.782, 16.092], ["Co", 2.579, 0.552, 16.114], ["Co", 8.002, 0.556, 16.109], ["Co", 10.595, 3.088, 16.829], ["Si", 1.273, 7.265, 16.946], ["Si", 9.3, 7.265, 16.941], ["Si", 6.616, 7.293, 16.939], ["Si", 3.959, 7.292, 16.94], ["Co", 5.289, 3.108, 16.998], ["Co", 7.941, 5.596, 17.742], ["Co", 2.631, 5.597, 17.748], ["Si", 1.277, 1.42, 17.781], ["Si", 9.293, 1.419, 17.786], ["Si", 3.942, 1.402, 17.792], ["Si", 6.632, 1.401, 17.789], ["Si", 9.286, 3.92, 18.58], ["Si", 1.282, 3.918, 18.578], ["Co", 10.6, 8.134, 18.623], ["Co", 5.288, 8.129, 18.609], ["Si", 6.63, 3.939, 18.645], ["Si", 3.943, 3.938, 18.642], ["Si", 3.951, 6.447, 19.451], ["Si", 9.269, 6.437, 19.443], ["Si", 6.621, 6.445, 19.45], ["Si", 1.301, 6.437, 19.443], ["Co", 2.613, 2.252, 19.459], ["Co", 7.956, 2.252, 19.461], ["Si", 1.301, 0.56, 20.304], ["Si", 6.619, 0.561, 20.299], ["Si", 3.952, 0.561, 20.298], ["Si", 9.268, 0.559, 20.304], ["Co", 10.6, 4.755, 20.277], ["Co", 5.285, 4.774, 20.301], ["Si", 9.277, 3.084, 21.142], ["Si", 3.955, 3.086, 21.14], ["Si", 1.293, 3.084, 21.142], ["Si", 6.613, 3.086, 21.142], ["Co", 7.945, 7.279, 21.133], ["Co", 2.623, 7.281, 21.133], ["Si", 6.615, 5.605, 21.979], ["Si", 1.293, 5.6, 21.968], ["Si", 9.277, 5.599, 21.968], ["Si", 3.954, 5.606, 21.978], ["Co", 5.284, 1.403, 21.977], ["Co", 10.6, 1.4, 21.983]], "upper_crystal": {"fills_the_heights_above_A": 22.397, "vectors_A": [[5.3155, 0.0, 0.0], [0.0, 8.4046, 0.0], [-2.6578, 2.5214, 0.8405]], "atoms_A": [["Co", 5.285, 8.125, 18.615], ["Si", 3.956, 8.965, 20.296], ["Si", 1.298, 10.646, 23.658]]}}, "notes_on_the_results": {"doubts": ["Few or none of the search's random starts led straight to this form, so a lower one may well exist."]}, "run_times": ["r²SCAN relaxation between two leads, in our DFT code (231 atoms): 19 s on one H200.", "r²SCAN relaxation of a bicrystal and its third vector, in our DFT code, 2 runs (174 atoms): 60 to 107 s each on 32 vCPUs (AMD EPYC).", "r²SCAN relaxation between two leads, in our DFT code (231 atoms): 257 s on 32 vCPUs (AMD EPYC).", "r²SCAN transmission in our DFT code, 2 runs (351 atoms): 408 to 470 s each on one H100.", "PBEsol transmission in our DFT code, 2 runs (351 atoms): 323 to 338 s each on one H100.", "LAK transmission in our DFT code, 2 runs (351 atoms): 471 to 476 s each on one H100."]}